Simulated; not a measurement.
{"formula": "K(NH3)OH", "space_group": "C2/m", "property": "effective masses", "method": {"name": "r²SCAN+rVV10 without spin–orbit coupling or phonons, as the bare bands' conductivity masses, averaged over each edge's carriers at 300 K", "program": "The DFT code and BoltzTraP2 26.3.1", "known_error": "We have no test on bands as narrow as its holes', whose masses depend strongly on the functional, and whose real carriers often hop as small polarons, while in our tests the electrons' masses of 12 semiconductors were 8% off HSE06's."}, "notes": ["The layers lie in the ab plane.", "A carrier's mass is the harmonic mean over directions.", "The distance to the next band is the least at one k-point, among the states within 0.1 eV of the edge.", "Coordinates of k are in the reciprocal axes of the conventional cell.", "The remaining notes are on the crystal's structure and ground state.", "The gap in r²SCAN+rVV10 is typically 20 to 30% too narrow, by our tests."], "structure": {"cell": {"a": 8.43, "b": 4.877, "c": 7.887, "beta": 115.9}, "sites": [["K", "4i", 0.0915, 0, 0.3322], ["O", "4i", 0.2361, 0, 0.7049], ["N", "4i", 0.3643, 0, 0.1494], ["H", "4i", 0.3159, 0, 0.0059], ["H", "4i", 0.3641, 0, 0.7609], ["H", "8j", 0.1838, 0.3292, 0.8118]], "relaxed_in": "r²SCAN+rVV10", "starting_structure": "a calculated one from the Alexandria database"}, "values": {"electron_mass_mₑ": 0.5, "electron_masses_by_direction_mₑ": {"at 13° from the normal to the ab plane": 0.49, "at 13° from a": 0.5, "along b": 0.53}, "electron_mass_within_layers_mₑ": 0.51, "electron_density_of_states_mass_mₑ": 0.5, "effective_density_of_conduction_states_at_300_K_per_cm3": 8.8e+18, "conduction_bottom_at": "Γ", "distance_to_the_next_conduction_band_eV": 2.23, "hole_mass_mₑ": 12, "hole_masses_by_direction_mₑ": {"at 5° from c": 8.1, "along b": 15, "at 5° from the normal to the bc plane": 20}, "hole_mass_within_layers_mₑ": 15, "hole_density_of_states_mass_mₑ": 20, "effective_density_of_valence_states_at_300_K_per_cm3": 2.3e+21, "valence_top_at": "zone-boundary point k = (0.5, 0.5, −0.5)", "distance_to_the_next_valence_band_eV": 0.0}, "ground_state": {"method": "r²SCAN+rVV10", "program": "dft", "energy_above_hull_meV_per_atom": 12, "magnetic_order": "none"}, "run_times": {"this_property": ["r²SCAN+rVV10 single point with band energies, 5 runs (14 atoms, 75 k-points): from 4 s (bands at 148 k-points) to 10 s (bands at 299 k-points) on 16 vCPUs (Intel Xeon), summing to 36 s.", "BoltzTraP2, band interpolation and Boltzmann transport (14 atoms, 5 bands, 508 irreducible k-points): 9 s on 4 vCPUs (AMD EPYC).", "Together these used 10 vCPU-minutes."]}}